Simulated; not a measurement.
{"formula": "Ba2AgAs3", "space_group": "Fmmm", "property": "plasma frequency and Fermi velocity", "method": {"name": "r²SCAN+rVV10", "program": "The DFT code and BoltzTraP2 26.3.1", "known_error": "In our tests on 28 metals, its plasma frequencies missed the measured ones by 13% in the median and were mostly too high, most of all in the magnets Fe and FeSn, at 1.7 and 2.6 times the measured."}, "notes": ["BoltzTraP2 interpolated the bands from 273 irreducible k-points. The sums over the Fermi surface are at 300 K, without spin–orbit coupling. The plasma frequency is Drude's, unscreened. All electrons are taken to have one mean free path λ, which isn't calculated. Correlations that make electrons heavier are left out."], "values": {"plasma_frequency_eV": 2.39, "rms_fermi_velocity_1e5_m_per_s": 4.68, "resistivity_times_mean_free_path_1e-16_ohm_m2": 42.9, "lowest_plasma_frequency_eV": 1.24, "highest_plasma_frequency_eV": 3.07, "resistivity_times_mean_free_path_along_best_axis_1e-16_ohm_m2": 28.2, "resistivity_times_mean_free_path_along_worst_axis_1e-16_ohm_m2": 123}, "structure": {"cell": {"a": 9.283, "b": 9.672, "c": 15.063}, "sites": [["Ba", "8f", 0.25, 0.25, 0.25], ["Ba", "8g", 0.2357, 0, 0], ["Ag", "8i", 0, 0, 0.3269], ["As", "8i", 0, 0, 0.1592], ["As", "16m", 0, 0.2248, 0.4169]], "relaxed_in": "r²SCAN+rVV10", "starting_structure": "a calculated one from the Alexandria database"}, "ground_state": {"method": "r²SCAN+rVV10", "program": "dft", "energy_above_hull_meV_per_atom": 96, "magnetic_order": "none"}, "notes_on_the_results": {"notes": ["The plasma frequency is 3.07 eV along b, 2.49 along c and 1.24 along a, with a root mean square of 2.39. On their own k-mesh, these sums have 0.28 states per eV and atom at the Fermi level.", "The resistivity times λ is 28.2 × 10⁻¹⁶ Ω m² along b, 37.9 along c and 123 along a, with a harmonic mean of 42.9."]}, "run_times": {"this_property": ["r²SCAN+rVV10 single point with band energies, 5 runs (12 atoms, 147 k-points): from 12 s (bands at 110 k-points) to 49 s (bands at 320 k-points) on 16 vCPUs, summing to 2.2 min.", "BoltzTraP2, band interpolation and Boltzmann transport, 3 runs (12 atoms): from 3 s (3 bands, 45 irreducible k-points) to 4 s (4 bands, 273 irreducible k-points) on 4 vCPUs (AMD EPYC), summing to 10 s.", "Together these used 36 vCPU-minutes."]}}